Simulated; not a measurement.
{"formula": "HfO2", "space_group": "Pca2_1", "property": "point defect", "of": {"defect": "interstitial Au"}, "method": {"name": "DD-RSH-CAM supercell at one k-point, with the atoms relaxed from where r²SCAN left them after a search in PBEsol, and corrected for its size, with r²SCAN's changes of energy in a larger supercell of 192 atoms", "program": "VASP 6.6.1, with our DFT code for the band gap and the permittivities, and pydefect 0.10.1 for the correction", "known_error": "Only four levels of V to Ni in semiconductors were checked, which were 0.5 eV from measured ones on average and up to 1.2; those tests had no larger supercell, no relaxation in the hybrid and no 4d or 5d guest. This method failed a later check on impurities of many sorts, though it would have passed without the cases in Ge. It missed 6 of 24 measured levels, and we allowed at most a fifth. With each missed one put at a band edge, it was off by 19% of the gap on average, and a guess of mid-gap by 28%. That leaves out 82 more, which it hadn't settled or hadn't been run for. Of the 17 in hosts other than Ge it missed 3, and was off by 14%, against that guess's 25%."}, "notes": ["Charges from +4 to −3 were calculated, in a supercell of 96 atoms whose images lie 10.5 Å apart. There, at one mean-value k-point, away from Γ, VASP relaxed 35 defect structures with PBEsol, and then, with r²SCAN, the best at each charge that the defect held. A relaxation stops, often at its first step in the second functional, once it is predicted to gain under 4 meV more in the first or 8 meV in the second, and that gain is counted. One that runs out of steps may have up to 50 meV left. The size correction (after Kumagai and Oba) uses a static permittivity of 19 to 24 by axis.", "The study in r²SCAN has these doubts. A charge more negative than −1 would be unusual for this defect, and isn't counted. Its last electrons may be trapped on the host's atoms beside it. Whether a charge more negative than −1 is stable isn't known, since that turns on an energy that this method can't give. The hybrid started only from its structures, so a level beside a charge of −2 isn't settled here either.", "No charge more positive than +4 was calculated, though it may reach one, so a level may be missing. Each charge's spin was chosen at a k-point that splits degenerate levels, and in PBEsol unless another came close there, so a higher one may be the true one. Only its likeliest places were calculated, so a lower one may have been missed. Only the nearest neighbours are listed, so longer bonds may be left out.", "Spin–orbit coupling is left out, though it is strong in the 5d shell of Au, so any level or spin that involves that shell is less sure.", "The remaining notes are on the crystal's structure and ground state.", "The gap in r²SCAN is typically 20 to 30% too narrow, by our tests."], "caution": "Some of these results are doubtful; see the notes after them.", "values": {"host_band_gap_eV": 7.19, "stable_charges": [4, 3, 2, 1, -1], "further_charges_may_be_stable": true, "transition_levels": [{"charges": "+4/+3", "above_valence_band_eV": 1.01, "below_conduction_band_eV": 6.18}, {"charges": "+3/+2", "above_valence_band_eV": 2.25, "below_conduction_band_eV": 4.94}, {"charges": "+2/+1", "above_valence_band_eV": 2.4, "below_conduction_band_eV": 4.78}, {"charges": "+1/-1", "above_valence_band_eV": 4.15, "below_conduction_band_eV": 3.04}]}, "structure": {"cell": {"a": 5.247, "b": 5.031, "c": 5.06}, "sites": [["Hf", "4a", 0.0325, 0.233, 0], ["O", "4a", 0.133, 0.43, 0.3602], ["O", "4a", 0.2321, 0.9611, 0.7499]], "relaxed_in": "r²SCAN", "starting_structure": "a calculated one from the Materials Project"}, "ground_state": {"method": "r²SCAN", "program": "our DFT code", "energy_above_hull_meV_per_atom": 20, "magnetic_order": "none"}, "notes_on_the_results": {"notes": ["VASP then relaxed the perfect cell and eight of the defect's structures in DD-RSH-CAM, on the same lattice. The perfect cell's atoms moved by up to 0.05 Å, which gained 0.15 eV, and the defect's structures were given the same moves beforehand. The valence-band top is the perfect cell's highest level, moved by r²SCAN's step from its k-point to the true top. The gap of 7.19 eV is DD-RSH-CAM's by our DFT code on r²SCAN's structure, plus the 0.07 eV by which relaxing widened it at the cell's k-point. These values leave out spin–orbit coupling, which narrows the ground state's gap by 0.05 eV. DD-RSH-CAM's share of exact exchange falls from 100% at short range to 21% at long range, which is the inverse of the crystal's electronic permittivity, and is half way between at 0.3 Å. Where a band edge is made of d levels whose shell isn't full, DD-RSH-CAM's gap can be far too wide: by 1 to 3 eV in the monoxides from MnO to NiO (Liu et al., 2020, J. Phys.: Condens. Matter 32, 015502). In our tests it is 0.7 eV too wide in TiO₂, whose shell is empty, and in LiCoO₂, whose cobalt has no moment, it is 6.5 eV where HSE06 gives 4.2.", "With r²SCAN, VASP also relaxed the states that are stable or nearly so in a larger supercell, of 192 atoms whose images lie 14.3 Å apart, and corrected them likewise. That changed their energies by +0.32 eV at +4, +0.08 eV at +3, −0.03 eV at +2, −0.02 eV at +1, −0.10 eV at 0, −0.21 eV at −1, −0.22 eV at −2 and −0.32 eV at −3. DD-RSH-CAM wasn't run in that cell, and its energies at those charges are given the same changes. A still larger cell might move a level by up to as much again, either way.", "As the Fermi level rises through the gap, the defect's charge seems to go from +4 to +3, then +2, then +1, then −1, then −2, then −3. (+4/+3) lies 1.01 eV above the valence-band top and 6.18 eV below the conduction-band bottom. (+3/+2) lies 2.25 eV above the valence-band top and 4.94 eV below the conduction-band bottom. (+2/+1) lies 2.40 eV above the valence-band top and 4.78 eV below the conduction-band bottom. (+1/−1) lies 4.15 eV above the valence-band top and 3.04 eV below the conduction-band bottom. It takes more than one electron at once (negative U), and there the charge 0 lies 0.31 eV higher. (−1/−2) isn't settled, and came out 5.92 eV above the valence-band top and 1.27 eV below the conduction-band bottom. (−2/−3) isn't settled, and came out 5.92 eV above the valence-band top and 1.27 eV below the conduction-band bottom.", "Counting from the valence-band top, the study from r²SCAN's energies, in HSE06's gap of 6.1 eV, has (+4/+3) at 0.39 eV; (+3/+1) at 1.62 eV; (+1/−1) at 3.28 eV; (−1/−2) at 5.16 eV; (−2/−3) at 5.21 eV. That puts (+4/+3) 5.69 eV, (+3/+1) 4.46 eV, (+1/−1) 2.80 eV, (−1/−2) 0.92 eV and (−2/−3) 0.88 eV below HSE06's conduction-band bottom. Not all of that study's levels are settled.", "At a charge of +3, it has 4 O at 1.94 to 2.00 Å. At a charge of +2, with one unpaired electron and 54% of the atoms' spin on one Au and one O, it has 5 O at 2.03 to 2.38 Å. At a charge of +4, with one unpaired electron and 64% of the atoms' spin on one O and one Au, it has 6 O at 1.94 to 2.30 Å. At a charge of +1, it has 4 O at 2.09 to 2.30 Å and 1 Hf at 2.54 Å, and one O atom has moved 0.8 Å away from it. At a charge of −1, it has 7 O at 2.41 to 2.83 Å and 3 Hf at 2.50 to 2.63 Å, and one O atom has moved 1.3 Å away from it.", "The defect's own relaxation in DD-RSH-CAM gained 0.21 eV at +4, 0.17 eV at +3, 0.08 eV at +2, 0.06 eV at +1, 0.07 eV at 0, 0.10 eV at −1, 0.12 eV at −2 and 0.15 eV at −3.", "The following capture's numbers are only for information, and aren't settled, since one of its two states isn't counted as stable. At a charge of −1 the defect can capture a hole from the valence-band top, which frees 3.84 eV. The atoms then move, by 5.1 amu^½ Å in mass-weighted distance, and give 1.19 eV to phonons, so the emission peaks at 2.65 eV. Of that relaxation, 0.32 eV is the correction for the cell's size, mostly for the ions' polarisation beyond it. The motion and its forces are only those within the cell. By the forces that set off that motion, the phonons' mean energy is 55 meV, and so the Huang–Rhys factor is 22. That makes the band 0.60 eV wide at half its height in the cold, and 0.68 eV at 300 K. The two states' parabolas cross 1.5 eV up, which is the classical barrier to capture without light. Any error in DD-RSH-CAM's gap passes into these energies. This capture is at the level (0/−1), 3.84 eV above the valence-band top and 3.35 eV below the conduction-band bottom. That isn't among the levels above, since the state at a charge of 0 misses being stable by 0.31 eV where it comes nearest. In that state, with one unpaired electron and 32% of the atoms' spin on one Au, it has 6 O at 2.28 to 2.76 Å and 3 Hf at 2.50 to 2.60 Å, and one O atom has moved 1.2 Å away from it.", "At a charge of +3 at least one starting structure didn't settle, or rearranged the whole cell, and is left out. Where Au has a partly filled d or f shell, its levels are less sure, since its starting structures and spins come from semilocal functionals, and a hybrid too can misplace such a shell.", "In r²SCAN another spin lay about as low at a charge of −3. The hybrid may not have been run with that spin, so such a charge may be more stable than it seems here.", "The charge +2 is stable by only 0.07 eV, which is within this method's error, so it may not be stable at all. In the study in r²SCAN, the last hole at a charge of +4 is bound hardly more deeply, if at all, than one that traps itself in the perfect crystal, which gains 0.57 eV with its self-interaction avoided. So it may belong or pass to the host, and that charge may not be stable.", "The functionals r²SCAN, HSE06 and DD-RSH-CAM agree that this defect can turn positive (a donor level) or negative (an acceptor level), but not on its charges: in r²SCAN it is stable at a charge of +4, +3, +1 and −1; in HSE06 and DD-RSH-CAM at +4, +3, +2, +1 and −1. A level counts here however deep it is, and needn't dope the crystal. Further charges may be stable in each. Of the levels that can be compared, (+4/+3) differs most: r²SCAN, HSE06 and DD-RSH-CAM put it 6%, 4% and 14% of the way up their gaps, and differ by 10% of the gap. These results aren't independent: each hybrid starts from r²SCAN's structures and spins and tries no other charge, and r²SCAN takes HSE06's band edges.", "Across a series of dopants between the atoms in this crystal, r²SCAN and HSE06 mostly agree on the trend of the levels that both give as values. Among 16 dopants, 75 pairs of those levels have the same charges and lie at least 5% of the gap apart in some functional, and both put 74 of these pairs in the same order. That leaves out any level that one of them doesn't settle, on which they may agree less. On whether a dopant can turn positive, negative, both or neither anywhere in the gap, they agree for 17 of the 17 whose stable charges both give. DD-RSH-CAM has too few of those levels to be compared.", "The remaining notes are on the crystal's structure and ground state.", "The crystal lies 20 meV per atom above another structure of this formula, a measured one (COD 1528988) in space group P2_1/c."]}, "run_times": {"this_property": ["Our DFT code, r²SCAN DFPT permittivity and Born charges with their ground state (12 atoms, 96 k-points, further k-points of its own for the field's response): 10 s on 16 vCPUs (AMD EPYC).", "Our DFT code, RPA@r²SCAN dielectric matrix at one q-point with its ground state (12 atoms, 4 k-points, 1,199 empty bands, 150 eV screening cutoff): 20 s on 16 vCPUs (AMD EPYC).", "Our DFT code, DD-RSH-CAM single point (12 atoms, 36 k-points): 30 s on 16 vCPUs (AMD EPYC).", "Our DFT code, DD-RSH-CAM's screened stand-in single point with band energies (12 atoms, 36 k-points, bands at 10 k-points): 87 s on 16 vCPUs (AMD EPYC).", "Our DFT code, r²SCAN single point (12 atoms, 96 k-points): 13 s on 4 vCPUs (AMD EPYC).", "Our DFT code, HSE06 single point with band energies (12 atoms, 36 k-points, bands at 10 k-points): 60 s on 16 vCPUs (AMD EPYC).", "Our DFT code, r²SCAN single point with band energies (12 atoms, 128 k-points, bands at 4 k-points): 17 s on 4 vCPUs (AMD EPYC).", "Our DFT code, r²SCAN DFPT Γ-point phonons, permittivity and Born charges with their ground state (12 atoms, 96 k-points, further k-points of its own for the field's response): 32 s on 16 vCPUs (AMD EPYC).", "pydefect, finite-size charge corrections, 55 runs: 2 to 4 s each on 4 vCPUs (AMD EPYC), summing to 2.2 min.", "Its runs, timed or not, include those on the perfect crystal, and the semilocal search for the defect's structures."]}}